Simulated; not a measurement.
{"material": "amorphous Co₈₁Sc₁₂B₇", "nominal_atomic_percent": {"B": 7.0, "Co": 81.0, "Sc": 12.0}, "how_its_cells_were_made": "The learned potential PET-OMat-S 1.0 cooled 4 melts of about 100 atoms (starting temperature 2700 to 3100 K) at 74 to 84 K/ps, with its pressure corrected to DFT's, to 45% of their starting temperature, and then to 300 K in a few ps. VASP, in r²SCAN at one k-point, with collinear spin from a ferromagnetic start, then relaxed each glass's atoms and volume at 0 K. So fast a quench leaves more disorder than a real glass has, and the composition may really crystallise or unmix.", "cell": "Number 2 of 4. One cell's values scatter about the glass's.", "atoms_in_the_cell": {"B": 7, "Co": 81, "Sc": 12}, "structure": {"method": "A learned potential's quench, relaxed in r²SCAN by VASP.", "cubic_cell_side_angstrom": 10.548, "positions_angstrom": {"B": [[3.95, 2.96, 1.83], [8.45, 7.14, 0.67], [2.11, 3.78, 7.35], [9.18, 6.31, 4.57], [5.03, 5.12, 7.16], [7.27, 1.28, 4.84], [9.61, 2.28, 1.93]], "Co": [[8.3, 8.95, 10.34], [4.35, 10.02, 4.61], [6.36, 3.87, 6.3], [0.13, 6.49, 3.12], [4.69, 3.25, 10.49], [2.21, 0.44, 3.35], [7.07, 6.05, 7.43], [8.24, 6.85, 2.83], [6.95, 10.46, 0.96], [9.97, 8.31, 1.52], [6.08, 5.95, 2.9], [8.4, 2.89, 5.38], [2.6, 9.5, 6.01], [9.84, 5.7, 1.17], [3.2, 1.24, 0.94], [6.05, 4.52, 8.94], [9.68, 1.08, 6.62], [0.93, 1.67, 1.76], [7.47, 5.07, 4.55], [8.59, 3.91, 2.67], [0.8, 9.2, 7.49], [1.6, 7.59, 0.75], [4.2, 7.19, 2.59], [6.47, 7.8, 1.33], [6.78, 9.63, 5.59], [9.61, 1.99, 8.94], [9.58, 8.4, 4.15], [7.43, 0.5, 9.28], [7.94, 2.96, 7.76], [5.1, 7.12, 8.32], [7.26, 8.56, 7.88], [4.89, 8.56, 6.42], [3.97, 0.63, 7.06], [6.01, 8.15, 3.93], [3.17, 5.47, 6.39], [1.02, 3.39, 8.99], [2.93, 7.54, 7.32], [1.04, 1.17, 10.03], [5.32, 5.77, 0.32], [7.45, 0.83, 6.91], [10.24, 4.6, 4.62], [0.82, 5.35, 7.69], [3.6, 7.32, 4.84], [5.58, 6.33, 5.6], [1.47, 7.38, 9.0], [7.82, 7.44, 5.58], [2.16, 3.24, 0.44], [8.77, 0.09, 4.63], [6.63, 2.85, 3.69], [1.5, 10.03, 1.21], [2.42, 2.94, 3.11], [7.54, 5.33, 0.95], [10.26, 3.29, 0.39], [0.96, 5.43, 10.26], [8.15, 1.3, 2.69], [0.33, 9.2, 10.0], [5.72, 2.19, 8.26], [9.48, 10.25, 8.58], [5.62, 1.63, 1.63], [6.29, 0.16, 3.52], [1.81, 3.74, 5.42], [7.95, 9.23, 2.64], [9.46, 0.52, 0.59], [5.69, 10.2, 7.94], [5.78, 8.94, 9.91], [9.12, 9.24, 6.46], [10.37, 3.37, 6.86], [10.24, 10.35, 2.79], [0.5, 4.08, 2.47], [5.47, 1.68, 5.62], [5.11, 0.77, 10.02], [2.05, 5.62, 4.05], [5.77, 3.98, 1.88], [4.33, 1.6, 3.41], [7.1, 6.85, 9.67], [3.24, 2.18, 9.02], [0.52, 10.04, 5.22], [3.92, 7.52, 0.13], [8.95, 5.24, 6.45], [3.98, 3.21, 6.95], [2.95, 1.64, 5.2]], "Sc": [[0.1, 1.99, 4.29], [1.79, 8.45, 3.33], [1.46, 1.3, 7.33], [4.46, 4.22, 4.39], [4.42, 9.65, 1.83], [3.1, 9.7, 9.25], [9.01, 4.74, 9.18], [3.32, 5.15, 9.06], [0.67, 7.11, 5.85], [2.9, 5.27, 1.66], [9.49, 7.44, 8.47], [7.55, 2.62, 0.23]]}}, "density": {"method": "The volume that VASP's r²SCAN gave after the learned potential's quench.", "known_error": "Against 31 measured amorphous metals it was 3% high on average, and its root-mean-square error in a change was 9%.", "g_per_cm3": 7.62}}